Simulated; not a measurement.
{"formula": "LaMoBO6", "space_group": "P2_1/c", "property": "effective masses", "method": {"name": "r²SCAN without spin–orbit coupling or phonons, as the bare bands' conductivity masses, averaged over each edge's carriers at 300 K", "program": "The DFT code and BoltzTraP2 26.3.1"}, "notes": ["A carrier's mass is the harmonic mean over directions.", "The distance to the next band is the least at one k-point, among the states within 0.1 eV of the edge.", "Values are capped at 50 mₑ. A heavier mass is only rough, and the interpolation's noise can make it far too light.", "Coordinates of k are in the reciprocal axes of the conventional cell.", "The remaining notes are on the crystal's structure and ground state.", "In a wide-gap oxide of Ti, V, Nb, Ta, Mo or W, the gap in r²SCAN is typically 0 to 15% below the measured edge of absorption, by our tests."], "caution": "Some of these results are doubtful; see the notes after them.", "structure": {"cell": {"a": 10.304, "b": 4.169, "c": 23.809, "beta": 115.16}, "sites": [["La", "4e", 0.1687, 0.2155, 0.4848], ["La", "4e", 0.3321, 0.7469, 0.7648], ["Mo", "4e", 0.0346, 0.6961, 0.8397], ["Mo", "4e", 0.4663, 0.1713, 0.9097], ["B", "4e", 0.1928, 0.6651, 0.5954], ["B", "4e", 0.3054, 0.1656, 0.6539], ["O", "4e", 0.0333, 0.2217, 0.347], ["O", "4e", 0.0889, 0.7307, 0.0428], ["O", "4e", 0.1025, 0.7165, 0.4224], ["O", "4e", 0.1492, 0.215, 0.2082], ["O", "4e", 0.1506, 0.7191, 0.305], ["O", "4e", 0.2296, 0.1591, 0.1003], ["O", "4e", 0.2683, 0.6588, 0.149], ["O", "4e", 0.3498, 0.741, 0.0418], ["O", "4e", 0.3508, 0.2457, 0.4446], ["O", "4e", 0.3989, 0.2411, 0.3272], ["O", "4e", 0.4094, 0.2344, 0.207], ["O", "4e", 0.4684, 0.747, 0.4026]], "relaxed_in": "r²SCAN", "starting_structure": "a measured one from the Crystallography Open Database"}, "values": {"electron_mass_mₑ": 6.3, "electron_masses_by_direction_mₑ": {"along b": 2.5, "at 29° from the normal to the bc plane": 17, "at 11° from [10−1]": "over 50"}, "electron_density_of_states_mass_mₑ": 7.3, "effective_density_of_conduction_states_at_300_K_per_cm3": 5e+20, "conduction_bottom_at": "near k = (0.33, 0, −0.5)", "distance_to_the_next_conduction_band_eV": 0.0, "hole_mass_mₑ": 4.8, "hole_masses_by_direction_mₑ": {"along b": 1.9, "at 2° from a": 12, "at 2° from the normal to the ab plane": "over 50"}, "hole_density_of_states_mass_mₑ": 6.9, "effective_density_of_valence_states_at_300_K_per_cm3": 4.6e+20, "valence_top_at": "zone-boundary point k = (0, 0.5, 0)", "distance_to_the_next_valence_band_eV": 0.0}, "ground_state": {"method": "r²SCAN", "program": "dft", "energy_above_hull_meV_per_atom": 1, "magnetic_order": "none"}, "notes_on_the_results": {"notes": ["Electrons, whose edge lies at a point near k = (0.33, 0, −0.5): 2.50 mₑ along b, 17.4 at 29° from the normal to the bc plane and 55 at 11° from [10−1], with a harmonic mean of 6.31. Their density-of-states mass, with all bands and valleys, is 7.34 mₑ. At the edge's own wavevector, the next band lies 0.03 eV higher. Among the states within 0.1 eV of the edge, that vertical distance falls to zero.", "Holes, whose edge lies at the zone-boundary point k = (0, 0.5, 0): 1.89 mₑ along b, 11.8 at 2° from a and 66 at 2° from the normal to the ab plane, with a harmonic mean of 4.77. Their density-of-states mass, with all bands and valleys, is 6.91 mₑ. Two bands meet at the edge, to within 5 meV."], "on_the_method": {"known_error": "We have no test on bands as narrow as its electrons' and holes', whose masses depend strongly on the functional, and whose real carriers often hop as small polarons."}}, "run_times": {"this_property": ["r²SCAN single point with band energies, 8 runs (72 atoms, 12 k-points): from 19 s (bands at 2 k-points) to 2.6 min (bands at 160 k-points) on 16 vCPUs (AMD EPYC), summing to 15 min.", "BoltzTraP2, band interpolation and Boltzmann transport (72 atoms, 42 bands, 263 irreducible k-points): 5 s on 4 vCPUs (AMD EPYC).", "Together these used 4.1 vCPU-hours."]}}